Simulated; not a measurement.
{"formula": "PdPt2Bi", "space_group": "Imma", "property": "plasma frequency and Fermi velocity", "method": {"name": "r²SCAN", "program": "The DFT code and BoltzTraP2 26.3.1", "known_error": "In our tests on 28 metals, its plasma frequencies missed the measured ones by 13% in the median and were mostly too high, most of all in the magnets Fe and FeSn, at 1.7 and 2.6 times the measured."}, "notes": ["BoltzTraP2 interpolated the bands from 4533 irreducible k-points. The sums over the Fermi surface are at 300 K, without spin–orbit coupling. The plasma frequency is Drude's, unscreened. All electrons are taken to have one mean free path λ, which isn't calculated. Correlations that make electrons heavier are left out."], "values": {"plasma_frequency_eV": 3.34, "rms_fermi_velocity_1e5_m_per_s": 3.51, "resistivity_times_mean_free_path_1e-16_ohm_m2": 17.6, "lowest_plasma_frequency_eV": 2.99, "highest_plasma_frequency_eV": 3.64, "resistivity_times_mean_free_path_along_best_axis_1e-16_ohm_m2": 17.4, "resistivity_times_mean_free_path_along_worst_axis_1e-16_ohm_m2": 18.0}, "structure": {"cell": {"a": 5.573, "b": 6.944, "c": 7.402}, "sites": [["Pd", "4e", 0, 0.25, 0.0137], ["Pt", "8g", 0.25, 0.5406, 0.25], ["Bi", "4e", 0, 0.25, 0.4392]], "relaxed_in": "r²SCAN", "starting_structure": "a calculated one from the Alexandria database"}, "ground_state": {"method": "r²SCAN", "program": "dft", "energy_above_hull_meV_per_atom": 99, "magnetic_order": "none"}, "notes_on_the_results": {"notes": ["The plasma frequency is 3.64 eV along c, 3.36 along b and 2.99 along a, with a root mean square of 3.34. On their own k-mesh, these sums have 0.62 states per eV and atom at the Fermi level.", "The resistivity times λ is 17.4 × 10⁻¹⁶ Ω m² along c, 17.6 along b and 18.0 along a, with a harmonic mean of 17.6."]}, "run_times": {"this_property": ["r²SCAN single point with band energies (8 atoms, 320 k-points, bands at 115 k-points): 30 s on 4 vCPUs (Intel Xeon).", "r²SCAN single point with band energies, 12 runs (8 atoms, 320 k-points): from 7 s (bands at 244 k-points) to 43 s (bands at 1,133 k-points) on 16 vCPUs, summing to 4.2 min.", "BoltzTraP2, band interpolation and Boltzmann transport, 4 runs (8 atoms): from 5 s (5 bands, 115 irreducible k-points) to 17 s (6 bands, 1,728 irreducible k-points) on 4 vCPUs (Intel Xeon), summing to 36 s.", "BoltzTraP2, band interpolation and Boltzmann transport (8 atoms, 6 bands, 4,533 irreducible k-points): 96 s on 32 vCPUs (AMD EPYC).", "Together these used 2.0 vCPU-hours."]}}